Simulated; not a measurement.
{"formula": "FeSn2F6", "space_group": "P-1", "property": "lattice thermal conductivity", "of": {"temperature_K": 600}, "method": {"name": "the phonons' Boltzmann equation with three-phonon, four-phonon and isotope scattering but none by spins, and wave-like tunnelling between branches, on forces from r²SCAN+U+rVV10", "program": "The DFT code, phono3py 4.13 and FourPhonon 1.3, with our own scripts for the force constants", "known_error": "In our tests near 300 K, some in PBEsol, crystals that were too anharmonic for this method or had imaginary modes came out at 0.3 to 4 times the measured value."}, "notes": ["The crystal is taken as perfectly ordered, and any mixing of its elements on one kind of site, as in a solid solution, would usually lower the conductivity, and greatly if their masses differ widely.", "The forces are those of the antiferromagnetic state that was calculated, at 0 K. Heat that the spins carry is left out, and so is their scattering of phonons. That scattering would lower the lattice's part, above all where the spins are disordered. In our test at 300 K, MnF₂, MnO and MnTe, and NiO and Fe₂O₃ with a U, came out at 0.7 to 1.4 times their measured conductivities, but Cr₂O₃ at 3.4 times.", "An element's sites are numbered in the order in which the structure lists them.", "Wavevectors q are in the reciprocal axes of the conventional cell.", "The values leave out spin–orbit coupling.", "The remaining notes are on the crystal's structure and ground state.", "In our tests on five chlorides and bromides, the gap in r²SCAN with a U was up to 1.5 eV too narrow. We have tested no fluoride, whose gap may be several eV too narrow.", "r²SCAN+U+rVV10 can choose the wrong magnetic order, or give one to a crystal that really has none."], "caution": "Some of these results are doubtful; see the notes after them.", "structure": {"cell": {"a": 4.205, "b": 5.938, "c": 5.981, "alpha": 61.4, "beta": 90.04, "gamma": 89.73}, "sites": [["Fe", "1a", 0, 0, 0], ["Sn", "2i", 0.1612, 0.3372, 0.3306], ["F", "2i", 0.2021, 0.3699, 0.8879], ["F", "2i", 0.2054, 0.8896, 0.7634], ["F", "2i", 0.2007, 0.7378, 0.3666]], "relaxed_in": "r²SCAN+U+rVV10 (U = 2.5 eV on Fe)", "starting_structure": "a calculated one from the Alexandria database"}, "values": {"conductivity_W_per_m_K": null}, "ground_state": {"method": "r²SCAN+U+rVV10", "program": "dft", "energy_above_hull_meV_per_atom": 85, "magnetic_order": "antiferromagnetic"}, "notes_on_the_results": {"notes": ["The conductivity isn't settled, since in displacements as large as thermal motion's at 600 K the cubic forces are 31.3% of the harmonic ones, and we trust force constants of the lattice at rest only up to 30%. The fitted force constants give no imaginary phonon.", "Its phonons' widths are on average 32.0% of their frequencies, counting none as over 100%, where we trust this perturbation theory only up to 8%. Without four-phonon scattering, whose calculated rates are unsure once they are so high, the mean width would be 21.1%. Much of the heat would pass by tunnelling between modes, which this method overestimates in a crystal of weakly bound layers, chains or molecules. The solution itself came to 0.92 W/(m K), as a mean over directions. That and the figures below may be far off, and count as no values. In our tests, crystals that were too anharmonic mostly came out at 0.4 to 0.9 times their measured conductivities, but CuI at 4 times. The force constants were fitted to the forces in 78 randomly displaced supercells, with Born charges found by perturbation theory with PBEsol+U, on the crystal as relaxed in that, with a U of 3.5 eV on Fe.", "By direction, the solution came to 0.59 W/(m K) along a, 1.13 along b and 1.10 along c, and its principal values are 0.59, 1.03 and 1.15. The lowest lies 2° from a. The lowest isn't settled, since much of it is tunnelling between modes, which this method overestimates across weakly bound layers or chains.", "The heat capacity is 2.77 MJ/(m³ K). In displacements as large as classical thermal motion's, the cubic forces are 31% of the harmonic ones. The strongest bonds set that figure, which says little of a loosely held atom. Over all the modes, most of which carry little heat, the phonons' widths are on average 32.0% of their frequencies, and would be 21.1% without four-phonon scattering. Four-phonon collisions make 31% of the scattering of those that carry the heat.", "Half of the heat is carried by phonons below 38 cm⁻¹, and nine tenths below 260, in a spectrum that reaches 447. Half is carried by free paths of over 1.7 nm, in modes that hold 1.4% of the heat capacity. Half is carried by phonons that are faster than 1.7 km/s, and half by those that live longer than 1.1 ps. These medians follow whichever modes still carry the heat, so more scattering can raise them.", "By frequency, in steps of 50 cm⁻¹ from zero, the shares of the heat are 63, 13, 6, 4, 4, 4 and 3%, with 4% above 350. By branch, counted from the lowest at each wavevector, the first 6 carry 25, 25, 18, 3, 1 and 2%, and the other 21 together 26%.", "These are the 8 modes with the largest shares of the heat on this mesh of 1,053 wavevectors, each with its number of equivalent wavevectors, its frequency, speed and lifetime, and their joint share: branch 2 at q = (1/13, 0, 0), ×2, 9 cm⁻¹, 1.6 km/s, 22 ps, 2.2%; branch 1 at q = (1/13, 0, 0), ×2, 9 cm⁻¹, 1.4 km/s, 22 ps, 1.7%; branch 3 at q = (1/13, 0, 0), ×2, 15 cm⁻¹, 2.4 km/s, 7.0 ps, 1.6%; branch 3 at q = (0, 1/9, 0), ×2, 29 cm⁻¹, 3.9 km/s, 2.1 ps, 1.4%; branch 3 at q = (0, 1/9, 1/9), ×2, 29 cm⁻¹, 3.8 km/s, 1.9 ps, 1.2%; branch 2 at q = (0, 0, 1/9), ×2, 15 cm⁻¹, 2.2 km/s, 5.8 ps, 1.2%; branch 3 at q = (1/13, 1/9, 0), ×2, 31 cm⁻¹, 3.6 km/s, 2.2 ps, 1.1%; branch 2 at q = (1/13, 0, 1/9), ×2, 19 cm⁻¹, 2.0 km/s, 6.6 ps, 1.0%. The modes nearest Γ also stand for the longer waves that the mesh misses, so their shares, and those of the lowest frequencies, depend on the mesh. The four-phonon rates are sampled at random, so the lifetime and share of a mode that is scattered mostly that way can be far off.", "It would be 14% higher without four-phonon scattering, the same with one isotope of each element, and the same by relaxation times. Tunnelling between modes gives 72% of it, or 0.66 W/(m K), which is left out of the shares of the heat above. Our own correction for the longest sound waves, which phono3py's mesh samples poorly, gives 3% of the conductivity. In grains of 100 nm, whose walls scatter every phonon, it is 0.91 W/(m K), or 99% as much. That includes 0.66 W/(m K) of tunnelling, which was calculated again with the walls' scattering added to the modes' widths. Of the heat in those grains, tunnelling aside, half is carried below 41 cm⁻¹ and nine tenths below 265, and the lowest three branches carry 67%. Tunnelling isn't calculated again for the mean values without four-phonon scattering and with one isotope of each element, but is held at 0.66 W/(m K).", "By the fitted force constants, the lowest optical mode at Γ is 78 cm⁻¹, moving the atoms mostly along a, with 85% of its kinetic energy on Sn and 15% on F; and the lowest mode of the waves that double the cell, at q = (1/2, 1/2, 1/2), is 29 cm⁻¹, with 65% of its kinetic energy on F (34% on F2 and 24% on F3) and 26% on Fe. Under 40 cm⁻¹ the fit can be off by tens of cm⁻¹, and can hide a weak instability. A mode can be low because its atoms are heavy, so these shares needn't show which atom is held most loosely.", "At 600 K its phonons are strongly damped. Heat then also shifts their frequencies, which is left out, and can change the value by a third or more.", "A separate calculation of its harmonic spectrum, by frozen waves, found no imaginary mode at its own wavevectors.", "The remaining notes are on the crystal's structure and ground state.", "Another structure of this formula, one from Alexandria in space group P2_1/c, lies 34 meV per atom below the crystal."]}, "run_times": {"this_property": ["Drawing of randomly displaced supercells: 2 s on 4 vCPUs (Intel Xeon).", "r²SCAN+U+rVV10 single point, 82 runs (spin-polarised): from 21 s (54 atoms, 4 k-points) to 1.9 min (72 atoms, 4 k-points) on 16 vCPUs (AMD EPYC), summing to 79 min.", "PBEsol+U single point, 4 runs (18 atoms, spin-polarised): from 10 s (3×3×3 k-mesh, light settings) to 32 s (48 k-points) on 4 vCPUs (AMD EPYC), summing to 70 s.", "PBEsol+U search for the lowest filling of the orbitals, 2 runs (18 atoms, 12 k-points, spin-polarised, light settings): 9 to 18 s each on 4 vCPUs (AMD EPYC).", "PBEsol+U relaxation, 2 runs (18 atoms, spin-polarised): 21 s (48 k-points, 8 steps) and 22 s (150 k-points, 2 steps) on 16 vCPUs (AMD EPYC).", "PBEsol+U single point with band energies, 3 runs (18 atoms, 150 k-points, spin-polarised): from 16 s (bands at 40 k-points) to 27 s (bands at 181 k-points) on 16 vCPUs (AMD EPYC), summing to 61 s.", "PBEsol+U DFPT permittivity and Born charges with their ground state (18 atoms, 48 k-points, further k-points of its own for the field's response, spin-polarised): 67 s on 16 vCPUs (AMD EPYC).", "phono3py and FourPhonon, phonon Boltzmann transport with three-phonon scattering and randomly sampled four-phonon processes, after a fit of force constants to given forces (9 atoms, 1,053 three-phonon q-points): 8.6 min on 16 vCPUs (AMD EPYC).", "Together these used 24 vCPU-hours."]}}